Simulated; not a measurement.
{"formula": "CsCaBr3", "space_group": "Pm-3m", "property": "dielectric response", "method": {"name": "r²SCAN perturbation theory for the field, and r²SCAN+rVV10 finite displacements for the vibrations, at 0 K", "program": "dft", "known_error": "In our tests against measurements, in r²SCAN, electronic permittivities of main-group and closed-shell compounds were typically 4% too high (65 crystals), and static ones under 20 were 4% off (85, mostly measured at room temperature)."}, "notes": ["The indices and the reflectance, at normal incidence, hold well below the gap and above the vibrations, and the polarisability is by Clausius and Mossotti's relation.", "Tensors have x along a and y in the plane of a and b, and a Born tensor is that of the atom at its site's listed position, with a row for each direction of the field.", "The listed frequencies are harmonic, at Γ and transverse, with each degenerate set given once. Stability away from Γ wasn't calculated.", "The remaining notes are on the crystal's structure and ground state.", "The gap of a halide in r²SCAN+rVV10 is typically 25 to 35% too narrow, by our tests."], "values": {"static_permittivity": 9.23, "electronic_permittivity": 2.91, "ionic_permittivity": 6.31, "refractive_index": 1.71, "principal_refractive_indices": [1.707, 1.707, 1.707], "birefringence": 0.0, "reflectance_below_the_gap": 0.068, "electronic_polarisability_Å3_per_formula_unit": 16.8, "static_permittivity_tensor": [[9.23, 0, 0], [0, 9.23, 0], [0, 0, 9.23]], "electronic_permittivity_tensor": [[2.91, 0, 0], [0, 2.91, 0], [0, 0, 2.91]], "born_charges_e": [{"site": "Cs", "mean": 1.32}, {"site": "Ca", "mean": 2.43}, {"site": "Br", "mean": -1.25, "tensor": [[-1.97, 0, 0], [0, -0.89, 0], [0, 0, -0.89]]}], "infrared_active_frequencies_cm-1": [40, 74, 219], "permittivity_that_each_adds": [4.23, 1.05, 1.03], "other_optical_frequencies_cm-1": [44], "highest_polar_longitudinal_frequency_cm-1": 258}, "structure": {"cell": {"a": 5.656}, "sites": [["Cs", "1a", 0, 0, 0], ["Ca", "1b", 0.5, 0.5, 0.5], ["Br", "3c", 0, 0.5, 0.5]], "relaxed_in": "r²SCAN+rVV10", "starting_structure": "a calculated one from the Materials Project"}, "ground_state": {"method": "r²SCAN+rVV10", "program": "dft", "energy_above_hull_meV_per_atom": 0, "magnetic_order": "none"}, "notes_on_the_results": {"notes": ["Of the 6.31 that the ions add to the mean permittivity, 4.23 comes from the vibration at 40 cm⁻¹ (kinetic energy 67% Cs and 30% Br), 1.05 from that at 74 cm⁻¹ (72% Br and 27% Ca) and 1.03 from that at 219 cm⁻¹ (61% Ca and 39% Br). The polar vibrations' mean frequency, weighted by what each adds and taken over inverse squares, is 47 cm⁻¹.", "The lowest optical vibration's kinetic energy is 67% Cs and 30% Br, and the highest one's 61% Ca and 39% Br.", "The structure's symmetry forbids piezoelectricity."]}, "run_times": {"this_property": ["r²SCAN+rVV10 finite-difference Γ-point phonons with their ground state (5 atoms, 54 k-points): 24 s on 4 vCPUs (Intel Xeon).", "r²SCAN DFPT permittivity and Born charges with their ground state (5 atoms, 54 k-points, further k-points of its own for the field's response): 16 s on 4 vCPUs (AMD EPYC).", "Together these used 2.7 vCPU-minutes."]}}